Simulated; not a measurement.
{"property": "how strain changes a hop's barrier", "host": "silicon", "formula": "Si", "defect": "an interstitial H", "symbol": "H_i", "method": "Plane-wave PAW DFT, in a supercell of 256 sites with one k-point away from Γ, Gaussian smearing of 0.01 eV and no symmetry, at 0 K and without vibrations, dispersion or spin–orbit coupling. The starts are the lowest form and the highest saddle of the lowest path for long-range travel that a search with elastic bands had found in r²SCAN, without strain and with an older build. r²SCAN relaxed the atoms to 0.005 eV/Å without strain, and to 0.01 at each strain of the series. The saddle, to twice those forces, came from a minimum-mode search that tested its curvature and order once but not its ends, and was mostly followed by relaxations across that mode and our own Newton steps along it. HSE06 and PBEsol each moved the atoms again, without strain. Each method has its own lattice and elastic constants, and its cutoff's middle is 570 eV in r²SCAN, 510 eV in HSE06 and 510 eV in PBEsol. Each relaxed cell was searched for lower electronic states. A strained one starts from the unstrained structure and magnetic order, so another form may come lower under strain. Dipoles come from the stress less the perfect supercell's, averaged over the defect's own symmetry. Charged formation energies have Kumagai and Oba's correction, with r²SCAN's static permittivity and its slope in the strain. Their dipoles take the band edge's own slope, in place of the program's estimated offset. A barrier is a plain difference of energies.", "known_error": "This kind missed its check against measurements. The main methods missed five measured migration volumes, all small, by 93% of their mean size on average. Only one was in a host with a gap, germanium, where r²SCAN has the right sign but over twice the size. No saddle's anisotropy was checked. A migration volume can depend on the supercell's size, mostly in oxides and Ge. In r²SCAN a larger supercell changed 13 of 77 migration volumes by over 10% and 0.5 Å³, with a median of 19% among those. Ten of them were among the 32 in oxides, and two among the five in Ge.", "definitions": "Strain and stress are positive in tension. The conventional cell's a lies along x and its b in the plane of x and y, and tensors are listed as xx, yy, zz, yz, xz and xy. The elastic dipole is minus the formation energy's slope in the strain, with the atoms' chemical potentials fixed. The relaxation volume is that energy's slope in the pressure, where 1 Å³ is 6.24 meV/GPa. It's the crystal's change of volume at a fixed number of sites. An atom's listed neighbours are only its nearest, and may leave out bonds that are over about a tenth longer. A charged defect's values depend on where its electrons go, and have the Fermi level tied to the valence band's top unless they name the conduction band. Where a strain splits either edge, dipoles and slopes take its mean. The barrier is the saddle's energy over the lowest form's, which needn't lie beside it, and leaves out the defect's formation. The migration dipole is the saddle's less the mean over the lowest form's orientations, and a positive migration volume means that pressure raises the barrier. Under biaxial strain the crystal is a film on the named plane with a free face, and under uniaxial stress a bar along the named direction with free sides, both by linear elasticity. Slopes are for the printed orientation under each equivalent plane or direction. The series takes at each sign the one that lowers the energy most, as if the defect could turn, and does so for the form and the saddle separately, so it gives the easiest copy of this hop, which needn't be enough for long-range travel. The barrier's slopes hold only while a strain splits the lowest form's orientations by less than kT.", "notes": ["This charge needn't be the stable one at a given Fermi level."], "host_crystal": {"space_group": "Fd-3m", "a_b_c_Å": {"r²SCAN": [5.444, 5.444, 5.444], "HSE06": [5.439, 5.439, 5.439], "PBEsol": [5.432, 5.432, 5.432]}, "volume_per_atom_Å3": {"r²SCAN": 20.17, "HSE06": 20.11, "PBEsol": 20.04}, "bulk_modulus_GPa": {"r²SCAN": 97, "HSE06": 98, "PBEsol": 94}, "elastic_constants_in_r²SCAN_GPa": {"C11": 168, "C12": 61, "C44": 81}, "band_gap_eV": {"r²SCAN": 0.77, "HSE06": 1.14, "PBEsol": 0.47}, "gap_under_pressure_meV_per_GPa": {"r²SCAN": -17.7, "HSE06": -17.8, "PBEsol": -18.8}}, "lowest_form": {"charge": 1, "net_spin_μB": 0, "structure_in_r²SCAN": {"point_group_within_0.04_Å": "-3m", "in_words": "One H lies between the sites, with 2 Si at 1.58 Å. The host's other largest moves are Si by 0.41 Å and Si by 0.41 Å.", "nearest_atoms_Å": ["H 0.00 0.00 0.00", "Si 0.92 -0.92 -0.91", "Si -0.92 0.92 0.92"]}, "Bader_charges_and_volumes_in_r²SCAN": "H -0.77 e and 8.5 Å³", "elastic_dipole_eV": {"r²SCAN": [5.6, 5.6, 5.6, 1.5, -1.5, -1.5], "HSE06": [5.7, 5.7, 5.7, 1.5, -1.5, -1.5], "PBEsol": [5.6, 5.6, 5.6, 1.4, -1.4, -1.4]}, "relaxation_volume_Å3": {"r²SCAN": 9.3, "HSE06": 9.3, "PBEsol": 9.5}, "relaxation_volume_with_the_Fermi_level_at_the_conduction_band_Å3": {"r²SCAN": 6.5, "HSE06": 6.4, "PBEsol": 6.5}}, "saddle": {"charge": 1, "net_spin_μB": 0, "structure_in_r²SCAN": {"point_group_within_0.04_Å": "mm2", "in_words": "One H lies between the sites, with 1 Si at 1.57 Å.", "nearest_atoms_Å": ["H 0.00 0.00 0.00", "Si -1.57 0.00 0.00"]}, "Bader_charges_and_volumes_in_r²SCAN": "H -0.70 e and 7.2 Å³", "elastic_dipole_eV": {"r²SCAN": [2.0, 2.7, 2.7, -1.1, 0.0, 0.0], "HSE06": [2.1, 2.7, 2.7, -1.1, 0.0, 0.0], "PBEsol": [1.7, 2.5, 2.5, -1.0, 0.0, 0.0]}, "relaxation_volume_Å3": {"r²SCAN": 4.1, "HSE06": 4.1, "PBEsol": 3.9}, "relaxation_volume_with_the_Fermi_level_at_the_conduction_band_Å3": {"r²SCAN": 1.2, "HSE06": 1.2, "PBEsol": 0.9}}, "hop": {"largest_moves_between_its_ends": "H by (0.0, -1.4, -1.4) Å", "barrier_eV": {"r²SCAN": 0.48, "HSE06": 0.5, "PBEsol": 0.31}, "migration_dipole_eV": {"r²SCAN": [-3.6, -2.9, -2.9, -1.1, 0.0, 0.0], "HSE06": [-3.6, -3.0, -3.0, -1.1, 0.0, 0.0], "PBEsol": [-3.8, -3.0, -3.0, -1.0, 0.0, 0.0]}, "migration_volume_Å3": {"r²SCAN": -5.2, "HSE06": -5.2, "PBEsol": -5.6}, "slopes_of_the_barrier": {"meV_per_%_of_biaxial_strain": {"(0 0 1), (0 1 0)": {"r²SCAN": 44, "HSE06": 44, "PBEsol": 44}, "(1 0 0)": {"r²SCAN": 32, "HSE06": 34, "PBEsol": 30}}, "meV_per_%_of_strain_under_uniaxial_stress": {"[1 1 0], [1 -1 0], [1 0 -1], [1 0 1]": {"r²SCAN": 21, "HSE06": 20, "PBEsol": 21}, "[0 1 1]": {"r²SCAN": 27, "HSE06": 28, "PBEsol": 25}, "[0 1 -1]": {"r²SCAN": 3, "HSE06": 3, "PBEsol": 3}}}, "classical_rates_with_an_assumed_prefactor_of_1e13_per_s": {"at_400_°C": {"log10_of_hops_per_s": {"r²SCAN": 9.4, "HSE06": 9.2, "PBEsol": 10.7}, "factor_at_1_GPa_of_pressure": {"r²SCAN": 1.8, "HSE06": 1.8, "PBEsol": 1.8}, "range_of_the_methods_in_decades": 1.4}, "at_1000_°C": "A method's barrier is under 3 kT, so such a rate doesn't apply."}}, "agreement_of_the_methods": "Each of the defect's volumes and slopes has 3 methods. Of the 9 that aren't close to zero, they agree on every sign, and their range is a median 4% of the largest size.", "series_in_r²SCAN": {"hydrostatic_pressure": {"volume_change_%": [-1.5, 0.0, 1.5], "pressure_GPa": [1.5, 0.0, -1.4], "lowest_form": {"mean_distance_from_H_to_its_2_nearest_Si_Å": [1.578, 1.585, 1.592]}, "saddle": {"mean_distance_from_H_to_its_1_nearest_Si_Å": [1.569, 1.569, 1.57]}, "barrier_eV": [0.432, 0.481, 0.527]}, "biaxial_strain_on_(0 0 1)_unless_another_is_named": {"strain_%": [-2.0, -1.0, 0.0, 1.0, 2.0], "stress_GPa": [-3.91, -1.9, 0.0, 1.78, 3.46], "volume_change_per_unit_strain": 1.27, "lowest_form": {"mean_distance_from_H_to_its_2_nearest_Si_Å": [1.573, 1.579, 1.585, 1.591, 1.598]}, "saddle": {"plane": ["(0 0 1)", "(0 0 1)", null, "(1 0 0)", "(1 0 0)"], "mean_distance_from_H_to_its_1_nearest_Si_Å": [1.565, 1.566, 1.569, 1.566, 1.563]}, "barrier_eV": [0.388, 0.436, 0.481, 0.512, 0.541]}, "uniaxial_stress_along_[1 1 0]_unless_another_is_named": {"strain_%": [-1.0, 0.0, 1.0], "stress_GPa": [-1.76, 0.0, 1.69], "volume_change_per_unit_strain": 0.59, "lowest_form": {"direction": ["[1 1 0]", null, "[1 -1 0]"], "mean_distance_from_H_to_its_2_nearest_Si_Å": [1.586, 1.585, 1.592]}, "saddle": {"direction": ["[0 1 1]", null, "[0 1 -1]"], "mean_distance_from_H_to_its_1_nearest_Si_Å": [1.572, 1.569, 1.569]}, "barrier_eV": [0.469, 0.481, 0.502]}}, "run_times": ["r²SCAN relaxation and search for lower states of the perfect supercell, in the DFT code (256 atoms): 229 s on 16 vCPUs (AMD EPYC).", "r²SCAN relaxation and search for lower states, in the DFT code (257 atoms): 195 s on 16 vCPUs (AMD EPYC).", "r²SCAN relaxations and searches for lower states under strain of the perfect supercell, in the DFT code, 7 runs (256 atoms): 242 to 488 s each on 16 vCPUs (AMD EPYC).", "r²SCAN relaxations and searches for lower states under strain, in the DFT code (257 atoms): 1,446 s on 16 vCPUs (AMD EPYC).", "r²SCAN saddle search and search for lower states, in the DFT code (257 atoms): 670 s on 16 vCPUs (AMD EPYC).", "r²SCAN saddle searches and searches for lower states under strain, in the DFT code (257 atoms): 991 s on 16 vCPUs (AMD EPYC).", "HSE06 relaxation and search for lower states of the perfect supercell, in the DFT code (256 atoms): 48 s on one H200.", "HSE06 relaxation and search for lower states, in the DFT code (257 atoms): 46 s on one H200.", "HSE06 saddle search and search for lower states, in the DFT code (257 atoms): 52 s on one H200.", "PBEsol relaxation and search for lower states of the perfect supercell, in the DFT code (256 atoms): 74 s on 16 vCPUs (AMD EPYC).", "PBEsol relaxation and search for lower states, in the DFT code (257 atoms): 98 s on 16 vCPUs (AMD EPYC).", "PBEsol saddle search and search for lower states, in the DFT code (257 atoms): 100 s on 16 vCPUs (AMD EPYC)."]}